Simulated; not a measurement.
{"formula": "KNpF4", "space_group": "Cmmm", "property": "relaxed structure and formation energy", "method": {"name": "r²SCAN", "program": "dft", "known_error": "On compounds of Pa to Cm in our tests, with or without rVV10, it missed over 50 measured formation enthalpies by 0.07 to 0.08 eV per atom and 147 volumes by 2.2% on average."}, "notes": ["A learned potential took the relaxation's first steps, and DFT finished it. No distortion of lower symmetry was looked for, except any that an order of spins or orbitals brings, so the crystal may be unstable against one.", "In our tests the cohesive energies of Th to Cm missed by up to 1 eV per atom.", "The formation energy is relative to bcc K, α-Np and F₂ molecules.", "A partly filled 5f shell has several states in r²SCAN, and a calculation can end in one that is up to 0.1 eV per atom above the lowest, with another gap and another ranking of the magnetic orders.", "The moments on neptunium are the spins alone, without the orbital moment, which opposes the spin and is usually as large or larger. The real moments on neptunium, and their order, may be quite different, or they may vanish.", "Neptunium has no stable isotope, so this crystal is radioactive.", "Its gap is called direct or indirect in the zone of the magnetic cell, which is twice as large as the crystal's primitive cell and folds its bands. r²SCAN puts the filled 5f levels of neptunium too high and the empty ones too low, so the real gap may be much wider than r²SCAN's, as it was by 1.5 to 2 eV in our tests of three dioxides.", "r²SCAN can choose the wrong magnetic order, or give one to a crystal that really has none."], "caution": "Some of these results are doubtful; see the notes after them.", "structure": {"cell": {"a": 5.696, "b": 5.746, "c": 6.164}, "sites": [["K", "2a", 0, 0, 0], ["Np", "2c", 0.5, 0, 0.5], ["F", "8m", 0.25, 0.25, 0.2849]], "relaxed_in": "r²SCAN", "before_relaxation": {"source": "a calculated one from the Alexandria database", "space_group": "Cmmm", "cell": {"a": 5.709, "b": 5.783, "c": 6.264}, "sites": [["K", "2a", 0, 0, 0], ["Np", "2c", 0.5, 0, 0.5], ["F", "8m", 0.25, 0.25, 0.288]]}}, "values": {"formation_energy_eV_per_atom": -3.805, "cohesive_energy_eV_per_atom": 5.26, "band_gap_eV": 1.92, "gap_is_direct": true, "least_direct_gap_eV": 1.92, "density_g_per_cm3": 5.8, "volume_Å3_per_atom": 16.81, "magnetic_order": "antiferromagnetic", "kind_of_order_is_decided_in_this_method": true, "net_moment_μB_per_formula_unit": 0.0, "dimensions_of_bonding": 3, "is_polar": false, "nearest_neighbours_Å": {"Np–F": 2.42, "K–F": 2.68}, "neighbours": {"K": "8 F at 2.68 Å [KF₈ cube]", "Np": "8 F at 2.42 Å [NpF₈ cube]", "F": "2 Np at 2.42 Å (114° apart) and 2 K at 2.68 Å"}}, "notes_on_the_results": {"notes": ["The crystal's structure is within 0.1 Å of space group P4/mmm.", "Through its 8 F, Np shares edges with 4 Np. That count leaves out K.", "No energy above the hull was calculated in this method.", "An order of the f orbitals strains the crystal by up to 0.6% and shifts atoms by up to 0.03 Å, which is averaged out in the structure that is given.", "The gap can differ in other magnetic orders that lie close in energy.", "The f electrons can settle in several states here, and a plain start needn't reach the lowest. So after a first relaxation and search of the magnetic orders, the DFT code searched for it, on coarse settings and with no symmetry imposed. The r²SCAN structure and order were then found again, starting from that search's orbitals, which have less symmetry than the structure that is given, as the final ones may. A lower state may still exist, as in a larger cell. Each search of the orbitals was also tried with a negligible U, of 10⁻⁶ eV, which can change where it ends. The crystal isn't compared with competing phases, since their orbitals weren't searched in that way. The ground state wasn't run with spin–orbit coupling."]}, "run_times": {"relaxation_and_ground_state": ["The learned potential PET-OMat, first guess at the structure, which DFT may not use (6 atoms): 7 s on 4 vCPUs (Intel Xeon).", "r²SCAN single point, 21 runs (spin-polarised): from 13 s (12 atoms, 36 k-points, light settings) to 3.6 min (12 atoms, 96 k-points) on 4 vCPUs (Intel Xeon), summing to 11 min.", "r²SCAN relaxation, 4 runs (spin-polarised): from 68 s (6 atoms, 96 k-points, 8 steps) to 2.9 min (12 atoms, 192 k-points, 4 steps) on 4 vCPUs (Intel Xeon), summing to 7.9 min.", "r²SCAN relaxation, 3 runs (spin-polarised): from 15 s (6 atoms, 392 k-points, 2 steps) to 67 s (12 atoms, 200 k-points, 4 steps) on 16 vCPUs, summing to 1.9 min.", "r²SCAN search for the lowest filling of the orbitals, 6 runs (spin-polarised, light settings): from 18 s (6 atoms, 30 k-points) to 1.7 min (12 atoms, 3×3×3 k-mesh) on 4 vCPUs (Intel Xeon), summing to 5.6 min.", "r²SCAN single point with band energies, 3 runs (12 atoms, 192 k-points, spin-polarised): from 83 s (bands at 20 k-points) to 1.7 min (bands at 115 k-points) on 4 vCPUs (Intel Xeon), summing to 4.7 min.", "Together these used 2.4 vCPU-hours."]}}